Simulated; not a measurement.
{"formula": "RbGdS2", "space_group": "R-3m", "property": "dielectric response", "method": {"name": "r²SCAN+rVV10 finite displacements for the vibrations and the Born charges, by forces and Berry phases, and HSE06 perturbation theory for the electronic permittivity, at 0 K, in its magnetic order and averaged over that order's domains", "program": "dft", "known_error": "In our tests of this method on magnetic insulators in which HSE06 gave a value, most of them with a U, the electronic permittivity was typically 5% from the measured one (12 crystals, whose mean errors reached 10%), and the static one typically 7% (15, many measured at room temperature, whose mean errors reached 21%)."}, "notes": ["Perturbation theory here doesn't take r²SCAN with spin, so the electronic permittivity is HSE06's, on the same structure.", "The indices and the reflectance, at normal incidence, hold well below the gap and above the vibrations, and the polarisability is by Clausius and Mossotti's relation. A single permittivity is a mean over directions, and the single index and the reflectance follow from the mean electronic permittivity. The principal indices are listed lowest first, and the birefringence is their spread.", "Tensors have x along a and y in the plane of a and b, and a Born tensor is that of the atom at its site's listed position, with a row for each direction of the field.", "The listed frequencies are harmonic, at Γ and transverse, with each degenerate set given once. Stability away from Γ wasn't calculated.", "The remaining notes are on the crystal's structure and ground state.", "The gap in r²SCAN+rVV10 is typically 20 to 30% too narrow, by our tests.", "r²SCAN+rVV10 can choose the wrong magnetic order, or give one to a crystal that really has none."], "structure": {"cell": {"a": 4.091, "c": 22.829}, "sites": [["Rb", "3a", 0, 0, 0], ["Gd", "3b", 0, 0, 0.5], ["S", "6c", 0, 0, 0.2318]], "relaxed_in": "r²SCAN+rVV10", "starting_structure": "a measured one from the Crystallography Open Database"}, "values": {"static_permittivity": 11.1, "electronic_permittivity": 4.39, "ionic_permittivity": 6.71, "refractive_index": 2.09, "principal_refractive_indices": [1.953, 2.161, 2.161], "birefringence": 0.208, "reflectance_below_the_gap": 0.125, "electronic_polarisability_Å3_per_formula_unit": 14.0, "static_permittivity_tensor": [[13.1, 0, 0], [0, 13.1, 0], [0, 0, 7.15]], "electronic_permittivity_tensor": [[4.67, 0, 0], [0, 4.67, 0], [0, 0, 3.82]], "born_charges_e": [{"site": "Rb", "mean": 1.28, "tensor": [[1.03, 0, 0], [0, 1.03, 0], [0, 0, 1.8]]}, {"site": "Gd", "mean": 3.52, "tensor": [[4.32, 0, 0], [0, 4.32, 0], [0, 0, 1.92]]}, {"site": "S", "mean": -2.4, "tensor": [[-2.67, 0, 0], [0, -2.67, 0], [0, 0, -1.86]]}], "infrared_active_frequencies_cm-1": [74, 125, 175, 235], "permittivity_that_each_adds": [0.01, 0.51, 5.6, 0.6], "other_optical_frequencies_cm-1": [210, 270], "highest_polar_longitudinal_frequency_cm-1": 293}, "ground_state": {"method": "r²SCAN+rVV10", "program": "dft", "energy_above_hull_meV_per_atom": 0, "magnetic_order": "antiferromagnetic"}, "notes_on_the_results": {"notes": ["Of the 6.71 that the ions add to the mean permittivity, 5.60 comes from the vibration at 175 cm⁻¹ (kinetic energy 78% S and 20% Gd) and 0.60 from that at 235 cm⁻¹ (71% S and 29% Gd). The lowest vibration that adds 0.1 or more is at 125 cm⁻¹ (72% Rb and 19% Gd), and adds 0.51. The polar vibrations' mean frequency, weighted by what each adds and taken over inverse squares, is 172 cm⁻¹.", "The lowest optical vibration's kinetic energy is 70% Rb and 29% Gd, and the highest one's 100% S.", "The structure's symmetry forbids piezoelectricity.", "For comparison, the crystal was relaxed again and calculated wholly in PBEsol, without dispersion forces. Its volume there is 2.0% smaller. Its gap on the k-mesh is then 2.00 eV. That gives a mean electronic permittivity of 5.22 and a static one of 12.7, with the lowest vibration at 71 cm⁻¹. That relaxation, and any run in PBEsol with phonons or Berry phases, count in this record's times, but not in its values."]}, "run_times": {"this_property": ["r²SCAN+rVV10 finite-difference Γ-point phonons with their ground state (8 atoms, 80 k-points, spin-polarised): 2.2 min on 16 vCPUs (AMD EPYC).", "r²SCAN+rVV10 single point with Berry-phase polarisation, 9 runs (8 atoms, 196 k-points, spin-polarised): 12 to 26 s each on 16 vCPUs (AMD EPYC), summing to 2.8 min.", "HSE06 single point (8 atoms, 25 k-points, spin-polarised): 20 s on 16 vCPUs (AMD EPYC).", "HSE06 DFPT permittivity and Born charges with their ground state (8 atoms, 25 k-points, 256-point k-mesh for the field's response in a reduced basis, 400-point k-mesh for the sum of the electric susceptibility, 3×3×3 k-mesh for the exact exchange in that response, spin-polarised): 65 min on 32 vCPUs (Intel Xeon).", "PBEsol single point, 2 runs (8 atoms, spin-polarised): 10 s (48 k-points) and 15 s (200 k-points) on 4 vCPUs (AMD EPYC).", "PBEsol relaxation (8 atoms, 48 k-points, spin-polarised, 5 steps): 17 s on 4 vCPUs (AMD EPYC).", "PBEsol single point with band energies (8 atoms, 200 k-points, bands at 98 k-points, spin-polarised): 12 s on 16 vCPUs (AMD EPYC).", "PBEsol single point with band energies (8 atoms, 200 k-points, bands at 21 k-points, spin-polarised): 18 s on 4 vCPUs (AMD EPYC).", "PBEsol DFPT Γ-point phonons, permittivity and Born charges with their ground state (8 atoms, 80 k-points, further k-points of its own for the field's response, spin-polarised): 38 s on 16 vCPUs (AMD EPYC).", "Together these used 37 vCPU-hours."]}}